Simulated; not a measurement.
{"formula": "Re", "space_group": "P6_3/mmc", "property": "relaxed structure and ground state", "method": {"name": "PBE0", "program": "dft", "in_general": "The crystal is relaxed with density functional theory in a plane-wave PAW code, using PBE0, a hybrid functional with a quarter of exact exchange, with spin. DFT starts from a learned potential's guess (PET-MAD or PET-OMat) where that lies near the starting structure, and from the starting structure too where the guess goes far. A few collinear magnetic orders are tried wherever a moment survives, and the relaxation keeps the starting symmetry unless such an order lowers it. All this is at 0 K, for perfectly ordered crystals, without zero-point energy, spin–orbit coupling, a Hubbard U or long-range dispersion forces. Here r²SCAN relaxes each crystal first and searches its magnetic orders. PBE0 then relaxes it again on a coarser k-mesh, and its energy is corrected to the usual mesh by the change that r²SCAN shows between the two. In HSE06, where we tested it, that leaves an error of about 2 meV per atom in an insulator, and up to 20 in a metal. Where both functionals give a crystal no moments and a gap of over 0.15 eV, and r²SCAN shows that the coarser mesh displaces its structure, that is corrected in the same way."}, "notes": ["PBE0 began from r²SCAN's result, and ran on a coarser k-mesh. Its energy is corrected to the usual mesh by the change that r²SCAN shows between the two, which in a metal leaves it uncertain by 5 to 20 meV per atom."], "structure": {"cell": {"a": 2.75, "c": 4.445}, "sites": [["Re", "2c", "1/3", "2/3", 0.25]], "relaxed_in": "PBE0", "starting_structure": "a measured one from the Crystallography Open Database", "before_relaxation": {"space_group": "P6_3/mmc", "cell": {"a": 2.761, "c": 4.458}, "sites": [["Re", "2c", "1/3", "2/3", 0.25]]}}, "values": {"volume_Å3_per_atom": 14.56, "density_g_per_cm3": 21.24, "formation_energy_eV_per_atom": 0.0, "band_gap_eV": 0.0, "magnetic_order": "none"}, "measured": ["Measured at an unlisted temperature: a = 2.761 Å and c = 4.458 Å (Wyckoff, Crystal Structures, volume 1, 1963; COD 9008512). The relaxed volume is 1.1% smaller."], "notes_on_the_results": {"notes": ["Relaxed Re: space group P6_3/mmc, 2 atoms in the primitive cell, 14.56 Å³ per atom, 21.24 g/cm³", "Neighbours: Re has 12 Re (6 at 2.73 and 6 at 2.75 Å) [anticuboctahedron].", "Formation energy: 0.000 eV per atom, from hcp Re (space group P6_3/mmc).", "Magnetism: no moments. No lower state with moments came from a search in r²SCAN, or from a start with high spins in PBE0.", "r²SCAN had relaxed the crystal to 14.70 Å³ per atom.", "Band gap (PBE0): none, so it is a metal."]}, "run_times": {"this_calculation": ["r²SCAN single point, 5 runs (2 atoms): from 1 s (2,250 k-points, light settings) to 6 s (8,640 k-points) on 4 vCPUs, summing to 18 s.", "r²SCAN relaxation, 2 runs (2 atoms, 4 steps): 8 s (3,564 k-points) and 16 s (8,640 k-points) on 4 vCPUs (AMD EPYC).", "PBE0 single point, 3 runs (2 atoms, 1,764 k-points): from 65 s (spin-polarised) to 2.7 min on 16 vCPUs (AMD EPYC), summing to 5.1 min.", "PBE0 relaxation (2 atoms, 1,764 k-points, 5 steps): 2.2 min on 16 vCPUs (Intel Xeon).", "Together these used 2.0 vCPU-hours."]}}